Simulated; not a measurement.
{"formula": "LaNiRhSnAs", "space_group": "P4/nmm", "property": "Bader charges", "method": {"name": "r²SCAN, with Bader's analysis of the density", "program": "our DFT code", "known_error": "In our tests on over 100 crystals, our DFT code's and VASP's mean charges of an element differed by 0.01 e in the median, and by about 0.3 e at most, in perchlorates, where our DFT code's match a calculation with all the electrons."}, "notes": ["A Bader charge is not an oxidation state: in a salt it's usually smaller, and in an alloy it also counts how the atoms share the space.", "Our own script averages the atoms' charges, and gives any maximum of the density on a bond between two like atoms of a non-metal or metalloid to those atoms.", "Electrons between the atoms, as in an electride, count as an atom's unless the density has a maximum there.", "The values leave out spin–orbit coupling."], "values": {"mean_charges_e": {"La": 1.58, "Ni": -0.23, "Rh": -0.8, "Sn": 0.04, "As": -0.59}, "mean_basin_volumes_Å3": {"La": 21.4, "Ni": 13.9, "Rh": 21.1, "Sn": 21.5, "As": 19.4}}, "structure": {"origin_choice": 2, "cell": {"a": 4.43, "c": 9.918}, "sites": [["La", "2c", 0.25, 0.25, 0.2681], ["Ni", "2c", 0.25, 0.25, 0.594], ["Rh", "2a", 0.75, 0.25, 0], ["Sn", "2c", 0.25, 0.25, 0.8566], ["As", "2b", 0.75, 0.25, 0.5]], "relaxed_in": "r²SCAN", "starting_structure": "a calculated one from the Open Quantum Materials Database"}, "ground_state": {"method": "r²SCAN", "program": "our DFT code", "energy_above_hull_meV_per_atom": 76, "magnetic_order": "none"}, "run_times": {"this_property": ["Our DFT code, r²SCAN single point with Bader charges (10 atoms, 486 k-points): 52 s on 4 vCPUs (Intel Xeon)."]}}